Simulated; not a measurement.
{"formula": "MgMnAu2", "space_group": "P4/mmm", "property": "magnetocrystalline anisotropy and orbital moments", "method": {"name": "r²SCAN with spin–orbit coupling, in the projected form, by second variation, summed by tetrahedra", "program": "dft", "known_error": "On 20 ferromagnetic metals in our tests, given their measured structures and orders, it had the measured easy direction for 16 and the anisotropy constant within a factor of two for 10, but another order can reverse its sign. r²SCAN has no unique form for spins that can tilt. On 60 random magnets with small cells, in the DFT code but with smearing, older PAW data and coarser k-meshes, the spin–orbit part in its multicollinear form, which we trust less, differed from the projected form's by a median of 21%, and had the other sign for 6. In the projected form, second variation came within 10% of self-consistent runs for 56 of the 58 of those that had both."}, "notes": ["With so heavy an element, second variation can be a third off a self-consistent result.", "The anisotropy is for 0 K, and includes the dipolar energy. We haven't tested the orbital moments against measurements.", "The remaining notes are on the crystal's structure and ground state.", "r²SCAN can give a metal moments that are too large, or that the real one lacks, and can choose the wrong order."], "caution": "The crystal's structure or ground state is in some doubt; see the notes after the results.", "values": {"anisotropy_constant_MJ_per_m3": -1.63, "anisotropy_energy_meV_per_magnetic_atom": -0.69, "easy_plane_at_right_angles_to": "c", "direction_is_clear_of_the_k_point_error": true, "field_that_turns_it_out_of_the_plane_T": 5.5, "spin_magnetisation_T": 0.74, "orbital_moments_μB": {"spins along c": {"Mn": -0.013, "Au": 0.027}, "spins along a": {"Mn": -0.02, "Au": 0.024}}}, "structure": {"cell": {"a": 3.246, "c": 6.467}, "sites": [["Mg", "1a", 0, 0, 0], ["Mn", "1b", 0, 0, 0.5], ["Au", "2h", 0.5, 0.5, 0.2575]], "relaxed_in": "r²SCAN", "starting_structure": "a calculated one from the Alexandria database"}, "ground_state": {"method": "r²SCAN", "program": "dft", "energy_above_hull_meV_per_atom": 23, "magnetic_order": "ferromagnetic", "kind_of_order_is_decided_in_this_method": false}, "notes_on_the_results": {"notes": ["Spin–orbit coupling is added to the collinear state by second variation. In r²SCAN the spin moments within atomic spheres are Mn 4.22, Au 0.04 μB.", "The spins lie in the plane at right angles to c. Along c they cost 0.69 meV per magnetic atom more, so K = −1.63 MJ/m³, to within about 0.25 from the k-points and how they are summed.", "In meV per magnetic atom, the energy along a less that along c is made of −0.80 from spin–orbit coupling in second variation with smearing, +0.21 from removing the smearing and −0.10 from the dipolar fields between the atoms (without a sample's shape). Half the change in each element's spin–orbit energy is Mg +0.01, Mn +0.19, Au −1.38. That splits what two elements cause together equally between them, and would add up to the first part if second order were exact. Here the shares add up to −1.19, which is far from it, so they are at best a rough guide to which element causes the anisotropy.", "Orbital moments are means over a site's atoms, projected on orthogonalised (Löwdin) atomic orbitals, in second variation, and positive where parallel to the atom's spin.", "As a magnet it has no easy axis, and so no magnetic hardness.", "The dipolar part is summed over the spin density of the run without spin–orbit coupling. It leaves out each atom's field on itself, taking an atom to be all the points that lie nearest to it.", "In its projected form, r²SCAN sees the spin density only along the direction that is being tested, so a tilt of the spins away from that direction has no exchange field.", "The finest k-mesh has 13,824 points. The directions' energies are summed on it by tetrahedra, which have no smearing but converge more slowly with the k-mesh. The density, the spin and orbital moments and the elements' shares have a Gaussian smearing of 0.1 eV. The PAW data and the cutoff, of 528 eV, are the defaults of the DFT code.", "The remaining notes are on the crystal's structure and ground state.", "The magnetic order is undecided, since the lowest states are too close to rank with confidence."]}, "run_times": {"this_property": ["r²SCAN single point (4 atoms, 512 k-points, spin-polarised): 14 s on 4 vCPUs (Intel Xeon).", "NumPy and SciPy, dipolar sum over the spin density: 2 s on 4 vCPUs (Intel Xeon).", "r²SCAN single point with force-theorem magnetic anisotropy, continued from the converged state, 2 runs (4 atoms, 512 k-points, spin-polarised): 85 s (4,096-point k-mesh for the non-self-consistent bands) and 2.4 min (13,824-point k-mesh for the non-self-consistent bands) on 4 vCPUs (Intel Xeon).", "Together these used 16 vCPU-minutes."]}}